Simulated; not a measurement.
{"material": "BaPdGe3", "space_group": "I4mm (107)", "method": "Plane-wave PAW DFT in our DFT code, on a perfect, fully ordered crystal, which may really be disordered, or stable only at another pressure or temperature. The main method, r²SCAN, relaxed it at 0 K within its space group, and searched its primitive cell for a lower electronic or magnetic state. Its Fermi surface is in r²SCAN, PBEsol, LAK (the meta-GGA of Lebeda, Aschebrock and Kümmel), HSE06 and r²SCAN with spin–orbit coupling, all from that structure and any moments, with no further search. Spin–orbit coupling is left out unless it's named. The interpolated bands were cut into sheets at a row of energies, for a thermal mean at 295 K, and Chambers's formula was summed over the electrons' semiclassical orbits on them, without magnetic breakdown. Except in any section on phonons, the scattering isn't calculated. Every state is assumed to have either the same mean free path λ or the same relaxation time, whose size then cancels from the weak-field Hall coefficient. In r²SCAN with spin–orbit coupling the sheets are the program's coarser ones, since the run with the usual ones failed. The Hall tensors for assumed scattering in r²SCAN with spin–orbit coupling, at 295 K, and any bands' parts of them, come instead from further runs, in which our own code summed the weak-field limit of Chambers's formula over the sheets' triangles, with no orbits. Those sheets were cut at the usual accuracy.", "definitions": "The Hall tensor R is that of E = (R B) × J, and is negative for electrons. Its mean is a third of its trace. The Hall density is 1/|eR|, from that mean, and counts the carriers only for a single round pocket. ρλ is the resistivity times an equal path, and its mean is that of the mean conductivity. The Hall mobility is the size of the mean R over the mean resistivity, so in an anisotropic metal it mixes directions. It's left out where the anisotropy is extreme, or puts it above the mobility for every choice of axes. The ballistic conductance is per area of the named plane. x lies along a, y in the plane of a and b, and z at right angles to both.", "tests": "Our tests, as shares of a Hall tensor's largest component (or of 0.5e-10 m³/C, if that is more), for assumed scattering: in the main method, finer meshes and sheets moved about 4,000 metals' tensors at 0 K by a median 0.3%, about one in 100 by over 10%, and the worst by 56%. Our own sum over the triangles stands in for the orbits where the usual sheets failed, where ρλ differs over tenfold between directions, or where the tensors at 0 and 295 K lie very far apart. In PBEsol, VASP with BoltzTraP2 repeated 131 cells of up to 8 atoms within a median 2.5% for equal paths and 5% for equal times, though a tenth were over about 20% off, and the worst 73%. The finer settings moved the mean transverse magnetoresistance at 100 T nm by a median 0.3% of itself and up to 20%, where it's over 0.001%. HSE06's k-mesh is twice as coarse as the others', and neither it nor the phonons' meshes were tested.", "lab_check": "Our Hall coefficients missed their lab check, which was fixed beforehand for equal paths. In 15 nonmagnetic compounds at room temperature, two of them silicides and none an aluminide, the main method's differed from the measured ones by a median 59%, with one sign wrong, and 5 of 14 elements' signs were wrong too. For equal times the compounds' differed by 57%, with no sign wrong. With the phonons' own scattering they differed by 39%, with no sign wrong, in the 14 that gave a value. Most of the measurements are of films or were read off figures, and three doubtful ones were left out. Other studies of three of our worst misses, which we looked for only afterwards, differ from those used by up to tenfold and lie nearer to ours, so these figures may overstate our errors up to twofold.", "series": ["Crystals in I4mm with 1 Ba, 1+2 Ge and 1 X in the primitive cell: Hall coefficients", "Crystals in I4mm with 1 Ba, 1 Pd and 1+2 X in the primitive cell: Hall coefficients"], "doubts": ["Some of these results are doubtful; see the notes after them."], "with_the_phonons'_scattering": "Its phonons weren't calculated, so its stability is unchecked too.", "Hall_coefficient_at_295_K_for_assumed_scattering_1e-10_m3_C": {"r²SCAN": {"equal_mean_free_paths": {"field along a": -1.4, "field along c": 1.35, "mean": -0.481}, "equal_relaxation_times": {"field along a": 2.09, "field along c": 2.89, "mean": 2.35}}, "PBEsol": {"equal_mean_free_paths": {"field along a": -1.14, "field along c": 2.42, "mean": 0.044}, "equal_relaxation_times": {"field along a": 1.95, "field along c": 3.22, "mean": 2.37}}, "LAK": {"equal_mean_free_paths": {"field along a": -1.26, "field along c": 1.31, "mean": -0.405}, "equal_relaxation_times": {"field along a": 2.09, "field along c": 2.9, "mean": 2.36}}, "HSE06": {"equal_mean_free_paths": {"field along a": -1.48, "field along c": 1.86, "mean": -0.365}, "equal_relaxation_times": {"field along a": 1.95, "field along c": 3.08, "mean": 2.33}}, "r²SCAN with spin–orbit coupling": {"equal_mean_free_paths": {"field along a": -1.35, "field along c": 1.18, "mean": -0.507}, "equal_relaxation_times": {"field along a": 2.13, "field along c": 2.97, "mean": 2.41}}}, "its_mean_for_equal_paths": {"sign": "It's within 0.05e-10 m³/C of zero in at least one method, so its sign is unsure.", "range_across_methods_1e-10_m3_C": 0.551, "as_percent_of_their_mean_size": 150.0, "equal_times_give_the_opposite_sign_in": ["r²SCAN", "LAK", "HSE06", "r²SCAN with spin–orbit coupling"]}, "by_band_in_r²SCAN_for_equal_paths": {"about": "The bands near the Fermi level, upwards in energy, but for those with next to no part. Two that a screw axis sticks together on a face of the zone count as one.", "bands": [{"percent_of_the_conductivity": 9.2, "part_of_the_mean_Hall_coefficient_1e-10_m3_C": 1.19}, {"percent_of_the_conductivity": 33.3, "part_of_the_mean_Hall_coefficient_1e-10_m3_C": 2.39}, {"percent_of_the_conductivity": 57.4, "part_of_the_mean_Hall_coefficient_1e-10_m3_C": -4.06}]}, "magnetoresistance": {"about": "The rise of the resistivity in a field, in % and to no finer than 0.001, for equal paths. It depends only on the field times the path. A mean is over fields and currents along x, y and z. These values have no lab check.", "transverse_mean": {"r²SCAN": {"100 T nm": 1.5, "1000 T nm": 43.0}, "PBEsol": {"100 T nm": 1.6, "1000 T nm": 45.0}, "LAK": {"100 T nm": 1.4, "1000 T nm": 41.0}, "HSE06": {"100 T nm": 1.5, "1000 T nm": 43.0}, "r²SCAN with spin–orbit coupling": {"100 T nm": 1.4, "1000 T nm": 43.0}}, "longitudinal_mean": {"r²SCAN": {"100 T nm": 0.72, "1000 T nm": 15.0}, "PBEsol": {"100 T nm": 0.74, "1000 T nm": 16.0}, "LAK": {"100 T nm": 0.71, "1000 T nm": 15.0}, "HSE06": {"100 T nm": 0.73, "1000 T nm": 15.0}, "r²SCAN with spin–orbit coupling": {"100 T nm": 0.71, "1000 T nm": 15.0}}, "in_r²SCAN_at_100_T_nm": {"field along x": {"current along x": 0.81, "current along y": 1.4, "current along z": 0.86}, "field along y": {"current along x": 1.4, "current along y": 0.81, "current along z": 0.86}, "field along z": {"current along x": 2.2, "current along y": 2.2, "current along z": 0.52}}}, "Fermi_surface": {"r²SCAN": {"rho_lambda_1e-16_ohm_m2": {"along a": 14.3, "along c": 22.2, "mean": 16.2}, "mean_speed_1e5_m_s": 8.3, "ballistic_conductance_1e15_S_m2": {"(001)": 0.36, "(100)": 0.497, "(110)": 0.495, "(101)": 0.485, "(111)": 0.488}}, "PBEsol": {"rho_lambda_1e-16_ohm_m2": {"along a": 14.3, "along c": 22.2, "mean": 16.2}, "mean_speed_1e5_m_s": 7.94, "ballistic_conductance_1e15_S_m2": {"(001)": 0.362, "(100)": 0.495, "(110)": 0.496, "(101)": 0.484, "(111)": 0.489}}, "LAK": {"rho_lambda_1e-16_ohm_m2": {"along a": 14.2, "along c": 22.0, "mean": 16.1}, "mean_speed_1e5_m_s": 8.43, "ballistic_conductance_1e15_S_m2": {"(001)": 0.364, "(100)": 0.502, "(110)": 0.499, "(101)": 0.49, "(111)": 0.492}}, "HSE06": {"rho_lambda_1e-16_ohm_m2": {"along a": 14.2, "along c": 22.7, "mean": 16.2}, "mean_speed_1e5_m_s": 9.23, "ballistic_conductance_1e15_S_m2": {"(001)": 0.356, "(100)": 0.498, "(110)": 0.496, "(101)": 0.485, "(111)": 0.489}}, "r²SCAN with spin–orbit coupling": {"rho_lambda_1e-16_ohm_m2": {"along a": 14.4, "along c": 22.3, "mean": 16.3}, "mean_speed_1e5_m_s": 8.19, "ballistic_conductance_1e15_S_m2": {"(001)": 0.359, "(100)": 0.494, "(110)": 0.49, "(101)": 0.483, "(111)": 0.483}}}, "at_0_K": {"Hall_coefficient_1e-10_m3_C": {"r²SCAN": {"equal_mean_free_paths": {"field along a": -1.58, "field along c": 2.65, "mean": -0.171}, "equal_relaxation_times": {"field along a": 2.02, "field along c": 3.57, "mean": 2.54}}}, "largest_change_of_a_component_with_finer_meshes_and_sheets_in_r²SCAN": {"equal_mean_free_paths": {"1e-10_m3_C": 0.006, "percent_of_the_largest_component": 0.2}, "equal_relaxation_times": {"1e-10_m3_C": 0.004, "percent_of_the_largest_component": 0.1}}}, "copper_calculated_likewise": {"Hall_coefficient_at_295_K_1e-10_m3_C": {"with_the_phonons'_scattering": {"r²SCAN": -0.399, "PBEsol": -0.389, "RPBE": -0.477}, "equal_mean_free_paths": {"r²SCAN": -0.357, "PBEsol": -0.358, "LAK": -0.35, "HSE06": -0.375}, "equal_relaxation_times": {"r²SCAN": -0.452, "PBEsol": -0.453, "LAK": -0.444, "HSE06": -0.472}}, "transverse_magnetoresistance_at_100_T_nm_percent": {"r²SCAN": 0.027, "PBEsol": 0.027, "LAK": 0.027, "HSE06": 0.028}}, "structure_in_r²SCAN": {"conventional_cell": {"lengths_A": [4.5789, 4.5789, 10.3956], "angles_deg": [90.0, 90.0, 90.0]}, "primitive_vectors_A": [[-2.2894, 2.2894, 5.1978], [2.2894, -2.2894, 5.1978], [2.2894, 2.2894, -5.1978]], "fractional_sites": [["Ba", 0.9995, 0.9995, 0.0], ["Pd", 0.3528, 0.3528, 0.0], ["Ge", 0.6041, 0.6041, 0.0], ["Ge", 0.7469, 0.2469, 0.5], ["Ge", 0.2469, 0.7469, 0.5]]}, "notes_on_the_results": {"doubts": ["The mean Hall coefficient's sign depends on the scattering: r²SCAN's for equal paths is the opposite of that for equal times, and so may be wrong.", "In r²SCAN its bands' parts of the mean Hall coefficient for equal paths nearly cancel, so unequal scattering could change even its sign."]}, "run_times": ["r²SCAN relaxation of the crystal, with a search for lower electronic states, in our DFT code (5 atoms): 331 s on 32 vCPUs (AMD EPYC).", "r²SCAN Fermi sheets at 295 K, with their orbits in a magnetic field, in our DFT code (5 atoms): 386 s on 16 vCPUs (Intel Xeon).", "r²SCAN Fermi sheets at 0 K, with their orbits in a magnetic field, in our DFT code, 2 runs (5 atoms): 55 to 80 s each on 16 vCPUs (Intel Xeon).", "PBEsol Fermi sheets at 295 K, with their orbits in a magnetic field, in our DFT code (5 atoms): 159 s on 16 vCPUs (Intel Xeon).", "LAK Fermi sheets at 295 K, with their orbits in a magnetic field, in our DFT code (5 atoms): 263 s on 16 vCPUs (AMD EPYC 9755).", "HSE06 Fermi sheets at 295 K, with their orbits in a magnetic field, in our DFT code (5 atoms): 156 s on 16 vCPUs (AMD EPYC).", "r²SCAN with spin–orbit coupling Fermi sheets at 295 K, with their orbits in a magnetic field, in our DFT code, in which at least one calculation stopped for want of memory: 200 s on 16 vCPUs (Intel Xeon).", "r²SCAN with spin–orbit coupling Fermi sheets at 295 K, with their orbits in a magnetic field, in our DFT code (5 atoms): 71 s on 16 vCPUs (AMD EPYC).", "r²SCAN with spin–orbit coupling Fermi sheets at 295 K, for the sum over their triangles, in our DFT code (5 atoms): 419 s on 16 vCPUs (AMD EPYC)."]}